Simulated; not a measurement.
{"formula": "Ti3AlC2", "space_group": "P6_3/mmc", "property": "the elastic constants, and the bulk, shear and Young's moduli, in a hybrid", "method": {"name": "small strains in a hybrid, starting from the crystal as relaxed in r²SCAN0", "program": "dft", "run_in": "r²SCAN0", "as_run": ["The DFT code strained the relaxed crystal in r²SCAN0. Its stresses are corrected for a coarse k-mesh by runs of r²SCAN. r²SCAN has next to no gap there, so that correction is rough. With unscreened exchange a metal's shear constants may be further off."], "in_general": "The crystal is strained slightly along each independent direction, in the hybrid that relaxed it and its own magnetic order. Each cell's atoms are relaxed on a coarse k-mesh, and r²SCAN's change of stress on a fine one corrects for that, except in a magnetic or correlated insulator, or where a strain nearly closes r²SCAN's gap. The moduli are Hill's means at 0 K. The DFT code relaxes the crystal and each strained cell's atoms, and gives the stresses. Our own scripts combine them and fit the constants.", "caveats": ["Those differ slightly, which adds to the error of any difference between the runs, and can by itself fail a check."]}, "caution": "Some of these results are doubtful; see the notes after them.", "structure": {"cell": {"a": 3.051, "c": 18.505}, "sites": [["Ti", "2a", 0, 0, 0], ["Ti", "4f", "1/3", "2/3", 0.1273], ["Al", "2b", 0, 0, 0.25], ["C", "4f", "1/3", "2/3", 0.5696]], "relaxed_in": "r²SCAN0", "starting_structure": "a calculated one from the Materials Project"}, "values": {"bulk_modulus_in_GPa": 185, "shear_modulus_in_GPa": 156, "Young's_modulus_in_GPa": 365}, "notes_on_the_results": {"notes": ["The DFT code strained the relaxed crystal in r²SCAN0. Its stresses are corrected for a coarse k-mesh by runs of r²SCAN. r²SCAN has next to no gap there, so that correction is rough. With unscreened exchange a metal's shear constants may be further off.", "Elastic constants in GPa (atoms relaxed under strains of about 2%, x along a and y in the plane of a and b): C₁₁ = 427, C₁₂ = 83.8, C₁₃ = 75.0, C₃₃ = 355, C₄₄ = 143.", "A polycrystal, by Hill's mean: bulk modulus 185 GPa, shear modulus 156 GPa, Young's modulus 365 GPa, Poisson's ratio 0.17.", "With 162 k-points on the coarse mesh in place of 128, the bulk and shear moduli are 185 and 154 GPa, and single strains' stiffnesses move by up to 2%.", "Held at the hybrid's lattice and not its own, and with its atoms relaxed, r²SCAN gives a bulk modulus of 182 GPa and a shear modulus of 144 GPa."], "on_the_method": {"caveats": ["With 162 k-points on the coarse mesh in place of 128, the bulk and shear moduli are 185 and 154 GPa, and single strains' stiffnesses move by up to 2%."]}}, "run_times": {"this_calculation": ["r²SCAN relaxation in a fixed cell for the elastic constants, 5 runs (12 atoms, 1,444 k-points): from 27 s (4 steps) to 2.7 min (5 steps) on 16 vCPUs (Intel Xeon), summing to 6.2 min.", "r²SCAN0 relaxation in a fixed cell for the elastic constants, 4 runs (12 atoms, 128 k-points): from 64 s (1 step) to 4.2 min (4 steps) on 16 vCPUs, summing to 11 min.", "r²SCAN single point for the elastic constants, 8 runs (12 atoms): from 10 s (128 k-points) to 22 s (162 k-points) on 4 vCPUs (Intel Xeon), summing to 2.1 min.", "r²SCAN single point for the elastic constants, 3 runs (12 atoms, 1,444 k-points): 7 to 14 s each on 16 vCPUs (AMD EPYC), summing to 34 s.", "r²SCAN single point for the elastic constants (12 atoms, 1,444 k-points): 28 s on 4 vCPUs (Intel Xeon).", "r²SCAN0 single point for the elastic constants, 4 runs (12 atoms, 162 k-points): 91 s to 3.0 min each on 16 vCPUs, summing to 8.3 min.", "Together these used 7.2 vCPU-hours."]}}